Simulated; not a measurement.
{"film": "amorphous In–Zn oxide (In:Zn = 1:5)", "defect": "one added H", "series": "Added H atoms in amorphous In–Zn oxide (In:Zn = 1:5), from site to site", "method": "Plane-wave PAW DFT in our DFT code, at the one k-point (¼, ¼, ¼) and at the film's own fixed lattice. r²SCAN found the structures, with the middle of a smooth cutoff at 330 eV in the searches and then at 540 eV. HSE06, DD-PBE0 and HISS are single points at those structures, at 510 eV. DD-PBE0 has 1/ε∞ = 0.253 of exact exchange, by the film's calculated ε∞, and HISS is a double range-separated hybrid. An even number of electrons was relaxed without spin, and then tested for a lower magnetic state in r²SCAN, but in the hybrids only at saddles with a narrow gap. \"HSE06, relaxed\" is no single point, but has each structure converged again in HSE06. At each charge DFT relaxed starting structures about the site, and for a full shell that stayed there a learned potential proposed more. The lowest form at the site was taken, which needn't be the lowest in the cell. Where hops were searched, it then settled, step by step, into any lower minimum that it reaches with its electrons kept, either over less than 0.2 eV or, if that minimum is no hop away, by a way no higher than its lowest hop. Values are for the settled form unless they say otherwise. H was searched throughout one sphere, of radius 3.5 Å about an O, so its forms lie at different places. At +1 it's a hydroxyl. At −1 it was searched as H⁻ on metal, and separately as a hydroxyl beside two electrons that metals trap within 4.2 Å of the H, and a level takes the lower of those in each method unless it says otherwise. That second search mostly began by drawing two metals together as the O between them made way. It had no learned potential, hops or settling, so how fast its form arises is unknown, and charge 0 wasn't started from it. A formation energy has the Fermi level at the conduction edge, counts O from ½O₂ and H from ½H₂ at rest, and has Kumagai and Oba's correction for a charge's images. A level (q/q′) is the Fermi level at which those charges tie. Levels are counted from the same method's conduction edge in the perfect cell, with its atoms at rest, so a negative one is in the gap and a positive one in the band. That edge is at Γ, from a 2×2×2 mesh. Electrons that spread over more than a quarter of the atoms are the band's, and give no value. Atoms' shares and charges, lengths and harmonic wavenumbers are r²SCAN's. A free energy adds the ideal gas and three modes for each atom that comes or goes, and no other change in the film's vibrations or edges. To see whether the glass itself had relaxed, each full shell's form was undone, with any missing O put back in the best of up to 25 holes. A form one hop away wasn't, and may include such a gain. It's the end of one of the lowest few hops, and others may end lower. In, Ga and Zn count as bonded to O within 2.65, 2.35 and 2.5 Å, and to H within 2.45, 2.2 and 2.25. A bond to O is broken or made if it passes that by 0.15 Å on both sides. Coordinates are in Å from the O, the vacant site, the H or the middle of two H.", "film's_making": "The film is modelled by 6 cubic, periodic and stoichiometric cells of 150 atoms, with no surface and no hydrogen of their own. A learned potential cooled each from a melt, at 30 K/ps from 1,900 to 700 K, at no pressure. Most compositions were cooled more slowly, but those like this one then tend to crystallise. 2 more of this film's cells were dropped for beginning to crystallise. r²SCAN relaxed the cells to zero pressure, though a cube keeps a shear stress of about 1 GPa, and aged them: it put a vacancy (neutral, and +2) or a proton at each O, or a hydride beside each metal atom, relaxed, undid that and relaxed again, and kept any form that was over 0.04 eV lower with no O–O or metal–metal bond. A wider search can still find lower ones. A sputtered or ALD film isn't made so, and its structure may differ.", "known_errors": "At 34 sites r²SCAN's search was repeated with twice the effort and another seed. Of their 60 forms, 49 kept their energy within 0.05 eV. Seven came out lower, by up to 0.4 eV (about 30% of r²SCAN's gap), and four higher, by up to 0.75. Forms in five compositions were relaxed again in cells eight times as large, in r²SCAN at the lower cutoff and with no new search. Some bare vacancies then gave their electrons to the band, and fell by 0.4 to 1.5 eV (30% of r²SCAN's gap or more), so the small cell can hold forms that a film wouldn't. They were all three neutral ones whose filled level lay within 0.3 eV of the conduction edge, three of 13 from there to 0.7, and seven of nine at +1 within 0.6, but none of 13 deeper forms. With electrons kept at the defect, 39 levels moved by 0.05 eV (root mean square; 4% of that gap), and 81 formation energies by 0.06, but 20 others, in which more than five atoms move over 0.5 Å, by 0.18 (15%). At the same structures, 16 r²SCAN levels differed in VASP by 0.04 eV, and 40 formation energies by 0.07 (root mean squares; 3 and 5% of the gap). From each method's conduction edge, 29 levels lay on average 0.57 eV higher in r²SCAN than in the RPA with G₀W₀'s edge, and 0.40 higher in HSE06 (19 and 14% of G₀W₀'s gap). DD-PBE0's and HISS's differed from the RPA's by 2 and 5% of it (root mean squares), though their gaps are 17% wider. Those tests were made before the hydroxyl was searched at −1. With about twice the starts its energy stayed within 0.05 eV at 17 of 24 sites, fell at six, by up to 0.3 eV (about 25% of r²SCAN's gap), and rose at one, by 0.4. A site then also starts from the whole cell's other minima, which lowered about one in eight, by a median of 0.3 eV and up to 1.2. Others may be missed by as much. In cells eight times as large, 20 forms with two electrons trapped beside one H were relaxed again too. Five of the nine whose filled level lay over r²SCAN's conduction edge or within 0.3 eV of it gave them to the band, but none of 11 deeper ones. With their electrons kept, their levels moved by 0.05 eV (root mean square; 3% of r²SCAN's gap). With the hydroxyl, 13 r²SCAN levels differed in VASP by 0.02 eV (2% of the gap), and 11 lay on average 0.57 eV over the RPA's, HSE06's 0.36 over, DD-PBE0's 0.04 under and HISS's 0.06 over (19, 12, 1 and 2% of G₀W₀'s gap). The correction for images puts its whole charge at the H, which by a model of two point charges lowers its level by about 0.02 eV.", "lab_check": "We found no measured thermodynamic level or formation energy of this defect in an amorphous film, so those and their trends with composition are unchecked. r²SCAN and HSE06 make H a shallow donor in crystalline ZnO, In₂O₃ and β-Ga₂O₃, as H or muonium is observed to be, while DD-PBE0 and HISS put its (+1/−1) level 0.3 eV under β-Ga₂O₃'s conduction edge. In dense amorphous InGaZnO₄ each method makes the lowest H⁺ stabler than the lowest H⁻ up to the conduction edge, in all eight cells, and in HSE06 no neutral atom was stable at any of 58 sites, as measured carriers and muons imply. A hydroxyl beside two trapped electrons, which was searched after that check, is stabler than the cell's lowest H⁺ at the edge in one of them in DD-PBE0 and HISS, and in none in r²SCAN or HSE06. With no bar set, H⁻'s filled level there (at the 50 or so sites where it stood out from the valence band) was on average 27% shallower in HSE06 than a measured state that grows with H but may be OH's, and 3 to 6% deeper in HISS and DD-PBE0. Five of hydrogen's harmonic wavenumbers in crystalline ZnO and In₂O₃ were 5.3% from measured ones in r²SCAN (root mean square, with the stretches' anharmonicity taken out), which just misses our bar of 5%. HSE06's gap of amorphous InGaZnO₄ is 21% under measured ones, and DD-PBE0's and HISS's are 8 to 9% over.", "cell": {"atoms": "In12 Zn60 O78", "side_Å": 12.18, "film's_density_g/cm³": 5.92}, "site": "cell 5, site 98, an O that was chosen at random, apart from its cell's others", "cell's_gap_eV": {"r²SCAN": 1.04, "HSE06": 2.18, "DD-PBE0": 2.9, "HISS": 3.08, "HSE06, relaxed": 2.22}, "calculated_static_permittivity_in_the_correction": 12.1, "charges": [{"charge": "+1", "starting_structures": "60, of which 9 went to another place or bonding", "hydrogen_is": "a hydroxyl", "hydrogen": [{"nearest_O_Å": 1.014, "next_O_Å": 1.55, "between_those_O_Å": 2.55, "nearest_O's_metals": "Zn at 1.94 Å (4 O), Zn at 1.97 Å (4 O), Zn at 2.40 Å (4 O)", "Bader_charge_e": 0.62}], "from_the_chosen_site_Å": 3.45, "film's_change": {"furthest_move": "Zn by 1.02 Å", "move_over_0.5_Å": "2 Zn and 1 O", "bonds_broken": "2 Zn–O", "bonds_made": "1 Zn–O"}, "atoms_within_3.5_Å_xyz": "H 0.00 0.00 0.00; O 0.21 -0.70 0.70; O -0.06 1.21 -0.97; Zn -1.03 -2.10 0.19; Zn 2.38 0.25 0.29; Zn -0.27 0.06 2.45; Zn 0.02 2.57 0.44; O 2.27 -0.36 -1.54; O 0.50 1.92 2.23; O -0.58 -2.29 -1.84; Zn 1.41 -2.21 -1.61; In 1.08 1.11 -2.77; In -1.94 1.79 -1.80; O -2.23 0.31 2.50", "H's_wavenumbers_cm⁻¹": [2734, 1245, 1094], "formation_energy_eV": {"r²SCAN": -0.93, "HSE06": -0.77, "DD-PBE0": -0.46, "HISS": -0.45, "HSE06, relaxed": -0.75}, "of_which_the_images'_correction_in_r²SCAN_eV": 0.11, "to_add_for_a_free_energy_eV": {"for its H, against 0.05 bar of H₂": {"100 °C": 0.43}}}, {"charge": "0", "searched_without": "any start from the hydroxyl beside trapped electrons, which with one electron may be a form too, and the lowest", "starting_structures": "3, of which 1 trapped their charge elsewhere in the film and 2 gave electrons to the conduction band", "no_form": "r²SCAN found none here, and the hybrids weren't tried."}, {"charge": "−1", "searched_as": "H⁻ on metal", "starting_structures": "45, of which 9 went to another place or bonding and 3 gave electrons to the conduction band", "hydrogen_is": "H on metal", "hydrogen": [{"nearest_O_Å": 2.602, "its_metals": "In at 1.78 Å (5 O)", "Bader_charge_e": -0.42}], "from_the_chosen_site_Å": 3.25, "film's_change": {"furthest_move": "O by 1.26 Å", "move_over_0.5_Å": "2 O and 2 Zn", "bonds_broken": "1 In–O and 3 Zn–O", "bonds_made": "3 Zn–O"}, "atoms_within_3.5_Å_xyz": "H 0.00 0.00 0.00; In -1.09 1.21 -0.72; O 2.08 1.56 0.07; Zn -0.02 -2.40 1.19; O -1.75 -0.47 -2.03; In 1.98 0.65 -1.81; O 1.40 -1.36 2.01; O 0.38 -2.78 -0.79; Zn 0.98 2.32 1.48; Zn -2.55 -1.37 -0.46; O 0.31 1.99 -2.19; O -0.99 2.46 1.34; O -2.97 0.33 0.59; Zn 2.89 0.00 1.23; In -0.30 -1.88 -2.54; O -1.97 -2.30 1.16; O 3.11 -0.87 -0.56", "H's_wavenumbers_cm⁻¹": [1559, 686, 511], "highest_filled_Kohn–Sham_level_with_over_8%_on_H,_where_near_or_over_the_valence_edge_eV": {"HSE06": -2.01, "DD-PBE0": -2.73, "HISS": -2.88, "HSE06, relaxed": -2.04}, "formation_energy_eV": {"r²SCAN": 0.94, "HSE06": 0.74, "DD-PBE0": 0.41, "HISS": 0.2, "HSE06, relaxed": 0.71}, "of_which_the_images'_correction_in_r²SCAN_eV": 0.11, "to_add_for_a_free_energy_eV": {"for its H, against 0.05 bar of H₂": {"100 °C": 0.28}}}, {"charge": "−1", "searched_as": "a hydroxyl beside two trapped electrons", "starting_structures": "96, of which 62 gave electrons to the conduction band, 8 went to another place or bonding and 6 trapped their charge elsewhere in the film", "hydrogen_is": "a hydroxyl", "hydrogen": [{"nearest_O_Å": 0.986, "next_O_Å": 1.8, "between_those_O_Å": 2.76, "nearest_O's_metals": "Zn at 2.02 Å (4 O), In at 2.21 Å (6 O), In at 2.42 Å (5 O)", "Bader_charge_e": 0.6}], "trapped_electrons": {"of_the_highest_filled_level": "Zn with 2 O has 19% (and gains 0.51 e), In with 5 O has 13% (and gains 0.39 e)", "closest_of_those_metals": "Zn–In at 2.60 Å, against 3.82 in the perfect film"}, "from_the_chosen_site_Å": 3.41, "film's_change": {"furthest_move": "Zn by 1.25 Å", "move_over_0.5_Å": "2 Zn and 2 O", "bonds_broken": "4 Zn–O", "bonds_made": "2 Zn–O"}, "atoms_within_3.5_Å_xyz": "H 0.00 0.00 0.00; O -0.11 0.82 -0.54; O 0.60 -1.15 1.26; Zn -0.78 -2.30 0.54; Zn 0.17 2.41 0.68; Zn 2.49 0.13 0.55; Zn -0.12 -0.12 2.74; O 2.43 -0.62 -1.21; In -1.96 1.59 -1.48; O -0.37 -2.51 -1.51; In 1.32 1.08 -2.47; O 0.62 1.76 2.49; Zn 1.61 -2.46 -1.31; O -1.84 2.76 0.53; O -2.07 0.16 2.75; O -2.72 -2.10 0.44", "H's_wavenumbers_cm⁻¹": [3294, 930, 835], "trapped_electrons'_Kohn–Sham_level_eV": {"r²SCAN": 0.34, "HSE06": -0.1, "DD-PBE0": -0.74, "HISS": -0.42, "HSE06, relaxed": -0.31}, "formation_energy_eV": {"r²SCAN": 0.67, "HSE06": 0.49, "DD-PBE0": 0.19, "HISS": 0.23, "HSE06, relaxed": 0.45}, "of_which_the_images'_correction_in_r²SCAN_eV": 0.08, "to_add_for_a_free_energy_eV": {"for its H, against 0.05 bar of H₂": {"100 °C": 0.43}}, "relaxed_at_+1,_in_r²SCAN_at_the_lower_cutoff": {"over_the_form_given_at_+1_eV": 0.43, "film's_furthest_atom_from_its_first_place_Å": 0.93}}], "level_(+1/−1)_from_the_conduction_edge_eV": {"r²SCAN": 0.8, "HSE06": 0.63, "DD-PBE0": 0.33, "HISS": 0.32, "HSE06, relaxed": 0.6}, "that_level_with_each_form_at_−1_eV": {"searched as H⁻ on metal": {"r²SCAN": 0.94, "HSE06": 0.76, "DD-PBE0": 0.43, "HISS": 0.32, "HSE06, relaxed": 0.73}, "searched as a hydroxyl beside two trapped electrons": {"r²SCAN": 0.8, "HSE06": 0.63, "DD-PBE0": 0.33, "HISS": 0.34, "HSE06, relaxed": 0.6}}, "stable_charge_at_the_conduction_edge,_before_any_hop": {"r²SCAN": "+1", "HSE06": "+1", "DD-PBE0": "+1", "HISS": "+1", "HSE06, relaxed": "+1"}, "those_methods_agree_on_it": true, "notes": ["In the first form at −1, the film doesn't go back once the defect is undone, but in r²SCAN stays 0.31 eV over where it began.", "In the second form at −1, in r²SCAN and HSE06, the highest filled level lies over the conduction edge or within 0.3 eV of it, so in a larger cell the band may take its electrons.", "In the second form at −1, the film doesn't go back once the defect is undone, but in r²SCAN stays 0.14 eV over where it began."], "note_on_the_runs": "A run of rough relaxations has up to four, with the time of all and the steps of the longest.", "run_times": ["rough r²SCAN relaxations of a search, in our DFT code, 35 runs (150 to 151 atoms): 32 to 421 s each on 8 vCPUs (AMD EPYC, Intel Xeon).", "relaxations with a learned potential, and not DFT, 2 runs (151 atoms): 6 to 7 s each on one shared H100.", "r²SCAN relaxation and single point, in our DFT code, 6 runs (150 to 151 atoms): 124 to 282 s each on 8 vCPUs (AMD EPYC, Intel Xeon).", "single points in HSE06, DD-PBE0, HISS, with the search for lower states, in our DFT code, 2 runs (151 atoms): 546 to 611 s each on 16 vCPUs (AMD EPYC).", "HSE06 relaxation and single point, in our DFT code, 2 runs (151 atoms): 267 to 309 s each on 16 vCPUs (AMD EPYC).", "r²SCAN force constants by finite differences, in our DFT code, 3 runs (151 atoms): 149 to 311 s each on 8 vCPUs (AMD EPYC).", "the molecule H₂ in each method, in our DFT code (2 atoms): 64 s on one H200.", "rough r²SCAN relaxations of a search, in our DFT code, 27 runs (150 to 151 atoms): 100 to 2,523 s each on 4 vCPUs (AMD EPYC, Intel Xeon).", "single points in HSE06, DD-PBE0, HISS, with the search for lower states, in our DFT code (151 atoms): 49 s on one H100.", "HSE06 relaxation and single point, in our DFT code (151 atoms): 31 s on one H100.", "single points in HSE06, DD-PBE0, HISS, with the search for lower states, in our DFT code (150 atoms): 31 s on one H200.", "HSE06 relaxation and single point, in our DFT code (150 atoms): 16 s on one H200.", "single points in r²SCAN, HSE06, DD-PBE0, HISS, with the search for lower states, in our DFT code (150 atoms): 86 s on one H200.", "single points in HSE06, with the search for lower states, in our DFT code (150 atoms): 28 s on one H200."]}